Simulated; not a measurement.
{"formula": "KZnAs", "space_group": "P6_3/mmc", "property": "effective masses", "method": {"name": "r²SCAN+rVV10 without spin–orbit coupling or phonons, as the bare bands' conductivity masses, averaged over each edge's carriers at 300 K", "program": "The DFT code and BoltzTraP2 26.3.1", "known_error": "In our tests against HSE06 with spin–orbit coupling, r²SCAN's mean masses were 8% off for the electrons of 12 semiconductors and 13% off for the holes of nine, which were mostly too light."}, "notes": ["A carrier's mass is the harmonic mean over directions.", "The distance to the next band is the least at one k-point, among the states within 0.1 eV of the edge.", "Spin–orbit coupling splits a degenerate valence top, and can make the holes' density-of-states mass lighter."], "caution": "The crystal's structure or ground state is in some doubt; see the notes after the results.", "structure": {"cell": {"a": 4.196, "c": 10.109}, "sites": [["K", "2a", 0, 0, 0], ["Zn", "2c", "1/3", "2/3", 0.25], ["As", "2d", "1/3", "2/3", 0.75]], "relaxed_in": "r²SCAN+rVV10", "starting_structure": "a measured one from the Crystallography Open Database"}, "values": {"electron_mass_mₑ": 0.1, "electron_masses_by_direction_mₑ": {"in the ab plane": 0.074, "along c": 0.34}, "electron_density_of_states_mass_mₑ": 0.12, "effective_density_of_conduction_states_at_300_K_per_cm3": 9.9e+17, "conduction_bottom_at": "Γ", "distance_to_the_next_conduction_band_eV": 0.47, "hole_mass_mₑ": 0.4, "hole_masses_by_direction_mₑ": {"in the ab plane": 0.27, "along c": 5.3}, "hole_density_of_states_mass_mₑ": 1.1, "effective_density_of_valence_states_at_300_K_per_cm3": 2.8e+19, "valence_top_at": "Γ", "distance_to_the_next_valence_band_eV": 0.0}, "ground_state": {"method": "r²SCAN+rVV10", "program": "dft", "energy_above_hull_meV_per_atom": 0, "magnetic_order": "none"}, "notes_on_the_results": {"notes": ["Two bands meet at the valence top.", "The remaining notes are on the crystal's structure and ground state.", "At its size, the gap in r²SCAN+rVV10 is typically 20 to 40% too narrow, by our tests, and can be under half the real one."]}, "run_times": {"this_property": ["r²SCAN+rVV10 single point with band energies, 4 runs (6 atoms, 192 k-points): from 10 s (bands at 84 k-points) to 12 s (bands at 65 k-points) on 4 vCPUs (AMD EPYC), summing to 46 s.", "r²SCAN+rVV10 single point with band energies, 2 runs (6 atoms, 192 k-points, bands at 320 k-points): 6 to 9 s each on 16 vCPUs (AMD EPYC).", "BoltzTraP2, band interpolation and Boltzmann transport (6 atoms, 6 bands, 225 irreducible k-points): 20 s on 4 vCPUs (Intel Xeon).", "Together these used 8.4 vCPU-minutes."]}}